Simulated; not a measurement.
{"formula": "Tl3AsS4", "space_group": "Pnma", "property": "the gap in a hybrid made for molecules, with unscreened exchange at long range", "method": {"name": "a long-range corrected hybrid, starting from the crystal as relaxed in r²SCAN+rVV10", "program": "dft", "settings": {"hybrid": "CAM-B3LYP"}, "run_in": "CAM-B3LYP", "as_run": ["The DFT code calculated the crystal as relaxed in r²SCAN+rVV10, with no atom moved, in CAM-B3LYP, which has 19% exact exchange at short range and 65% at long range, with parameters fitted to molecules."], "in_general": "CAM-B3LYP (Yanai et al., 2004) and LC-ωPBE (Vydrov and Scuseria, 2006) lack a crystal's screening. Spin–orbit coupling and zero-point motion are left out. Allowing for those, in our tests CAM-B3LYP's gaps were 1 to 3 eV too wide in semiconductors and main-group oxides, and LC-ωPBE's 4 to 5, reaching 5 and 7 with partly filled d shells. CAM-B3LYP was within about 1 eV in alkali halides and alkaline-earth fluorides. The DFT code gives the levels and the moments. Our own scripts find the band edges, taking levels between the k-mesh's points from a like hybrid of shorter range.", "caveats": ["Spin–orbit coupling, which is left out, may narrow this gap. In our tests on 202 insulators with thallium, pooled over methods from PBE and r²SCAN to hybrids and G₀W₀, it took 0.15 eV off the gap in the median, and up to 1.0."]}, "notes": ["The DFT code calculated the crystal as relaxed in r²SCAN+rVV10, with no atom moved, in CAM-B3LYP, which has 19% exact exchange at short range and 65% at long range, with parameters fitted to molecules."], "values": {"band_gap_by_CAM-B3LYP_in_eV": 4.8}, "structure": {"cell": {"a": 8.889, "b": 10.781, "c": 9.083}, "sites": [["Tl", "4c", 0.1121, 0.25, 0.1098], ["Tl", "8d", 0.0633, 0.5485, 0.3045], ["As", "4c", 0.2187, 0.25, 0.5271], ["S", "4c", 0.1936, 0.25, 0.7674], ["S", "4c", 0.494, 0.25, 0.0674], ["S", "8d", 0.1565, 0.5854, 0.9644]], "relaxed_in": "r²SCAN+rVV10", "starting_structure": "a measured one from the Crystallography Open Database"}, "notes_on_the_results": {"notes": ["Band gap (CAM-B3LYP): 4.80 eV, indirect, from the zone-boundary point k = (0, 0, 0.5) to a point near k = (0, 0, 0.17). At their nearest, the two edges' k-points lie 0.23 Å⁻¹ apart. The least direct gap is 4.84 eV, at a point near k = (0, 0, 0.17). Spin–orbit coupling, which is left out, may narrow this gap. In our tests on 202 insulators with thallium, pooled over methods from PBE and r²SCAN to hybrids and G₀W₀, it took 0.15 eV off the gap in the median, and up to 1.0. r²SCAN+rVV10's own gap is 1.69 eV, and its least direct gap is 1.73 eV. Here k is in the reciprocal axes of the conventional cell."]}, "run_times": {"this_calculation": ["CAM-B3LYP single point (32 atoms, 12 k-points): 2.5 min on 32 vCPUs (Intel Xeon).", "The DFT code, double-range-separated hybrid single point with band energies (32 atoms, 12 k-points, bands at 8 k-points): 5.0 min on 32 vCPUs (Intel Xeon).", "Together these used 4.0 vCPU-hours."]}}